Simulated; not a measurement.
{"formula": "CaYNi4P4", "space_group": "P4/mmm", "property": "plasma frequency and Fermi velocity", "method": {"name": "r²SCAN", "program": "The DFT code and BoltzTraP2 26.3.1", "known_error": "In our tests on 28 metals, its plasma frequencies missed the measured ones by 13% in the median and were mostly too high, most of all in the magnets Fe and FeSn, at 1.7 and 2.6 times the measured."}, "notes": ["BoltzTraP2 interpolated the bands from 910 irreducible k-points. The sums over the Fermi surface are at 300 K, without spin–orbit coupling. The plasma frequency is Drude's, unscreened. All electrons are taken to have one mean free path λ, which isn't calculated. Correlations that make electrons heavier are left out."], "values": {"plasma_frequency_eV": 4.17, "rms_fermi_velocity_1e5_m_per_s": 5.08, "resistivity_times_mean_free_path_1e-16_ohm_m2": 14.6, "lowest_plasma_frequency_eV": 4.15, "highest_plasma_frequency_eV": 4.2, "resistivity_times_mean_free_path_along_best_axis_1e-16_ohm_m2": 14.6, "resistivity_times_mean_free_path_along_worst_axis_1e-16_ohm_m2": 14.7}, "structure": {"cell": {"a": 3.874, "c": 9.324}, "sites": [["Ca", "1a", 0, 0, 0], ["Y", "1d", 0.5, 0.5, 0.5], ["Ni", "4i", 0, 0.5, 0.2513], ["P", "2g", 0, 0, 0.3758], ["P", "2h", 0.5, 0.5, 0.1247]], "relaxed_in": "r²SCAN", "starting_structure": "a calculated one, made by putting other elements into a structure from the Materials Project or the Crystallography Open Database and relaxing it with the learned potential PET-OMat"}, "ground_state": {"method": "r²SCAN", "program": "dft", "energy_above_hull_meV_per_atom": 0, "magnetic_order": "none"}, "notes_on_the_results": {"notes": ["The plasma frequency is 4.15 eV in the ab plane and 4.20 along c, with a root mean square of 4.17. On their own k-mesh, these sums have 0.36 states per eV and atom at the Fermi level.", "The resistivity times λ is 14.6 × 10⁻¹⁶ Ω m² in the ab plane and 14.7 along c, with a harmonic mean of 14.6."]}, "run_times": {"this_property": ["r²SCAN single point with band energies (10 atoms, 294 k-points, bands at 72 k-points): 28 s on 4 vCPUs (AMD EPYC).", "r²SCAN single point with band energies, 6 runs (10 atoms, 294 k-points): from 11 s (bands at 147 k-points) to 26 s (bands at 910 k-points) on 16 vCPUs (AMD EPYC), summing to 96 s.", "BoltzTraP2, band interpolation and Boltzmann transport, 4 runs (10 atoms, 5 bands): from 6 s (360 irreducible k-points) to 12 s (910 irreducible k-points) on 4 vCPUs (AMD EPYC), summing to 33 s.", "Together these used 30 vCPU-minutes."]}}